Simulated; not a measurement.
{"formula": "Bi2MgF12", "space_group": "P-1", "property": "spin–orbit splittings at the band edges", "method": {"name": "r²SCAN with spin–orbit coupling", "program": "dft", "known_error": "In our tests on 11 semiconductors with no atom heavier than tellurium, r²SCAN's split-off energies were typically 5% under the measured ones (in Carrier and Wei, arXiv:cond-mat/0403409), while its gaps are usually too narrow, and its spin splittings have had only one test against measurement (Sakano et al., arXiv:1205.3005)."}, "notes": ["The bands, and so the gap, were made self-consistent with spin–orbit coupling, with no atom moved.", "The crystal has an inversion, which with time reversal keeps every level twofold, so no band's spins are split.", "The remaining notes are on the crystal's structure and ground state.", "The gap of a halide in r²SCAN+rVV10 is typically 25 to 35% too narrow, by our tests."], "caution": "The crystal's structure or ground state is in some doubt; see the notes after the results.", "values": {"r²SCAN_gap_without_the_coupling_eV": 3.17, "r²SCAN_gap_with_the_coupling_eV": 3.21, "valence_top_at": "Γ", "conduction_bottom_at": "Γ", "valence_spin_splitting_meV": 0, "valence_spin_splitting_coefficient_α_eV_Å": 0, "conduction_spin_splitting_meV": 0, "conduction_spin_splitting_coefficient_α_eV_Å": 0}, "structure": {"cell": {"a": 4.993, "b": 5.431, "c": 8.578, "alpha": 74.06, "beta": 89.55, "gamma": 63.44}, "sites": [["Bi", "2i", 0.2657, 0.5171, 0.7271], ["Mg", "1a", 0, 0, 0], ["F", "2i", -0.0012, 0.7433, 0.8737], ["F", "2i", 0.0507, 0.2481, 0.4617], ["F", "2i", 0.0633, 0.2571, 0.8044], ["F", "2i", 0.4433, 0.7539, 0.0599], ["F", "2i", 0.4455, 0.7507, 0.3805], ["F", "2i", 0.4688, 0.759, 0.7126]], "relaxed_in": "r²SCAN+rVV10", "starting_structure": "a guess, made by putting other elements into another crystal's structure, and relaxing or resizing it with learned potentials"}, "ground_state": {"method": "r²SCAN+rVV10", "program": "dft", "energy_above_hull_meV_per_atom": 0, "magnetic_order": "none"}, "notes_on_the_results": {"notes": ["Without the coupling, neither edge is a threefold level that lies clear of the other bands, so no split-off energy is given.", "The remaining notes are on the crystal's structure and ground state.", "Learned potentials relaxed some other structures of this formula and put them higher, and DFT didn't calculate them, so one may still be lower."]}, "run_times": {"this_property": ["r²SCAN single point (15 atoms, 60 k-points): 12 s on 4 vCPUs (AMD EPYC).", "r²SCAN single point (15 atoms, 224 k-points): 12 s on 16 vCPUs (AMD EPYC).", "r²SCAN single point with band energies (15 atoms, 60 k-points, bands at 192 k-points): 10 s on 16 vCPUs (AMD EPYC).", "r²SCAN single point with band energies (15 atoms, 60 k-points, bands at 7 k-points): 11 s on 4 vCPUs (AMD EPYC).", "r²SCAN+SOC single point with band energies (15 atoms, 60 k-points, with a search for the band edges over many further k-points): 10 s on 16 vCPUs (AMD EPYC).", "Together these used 10 vCPU-minutes."]}}